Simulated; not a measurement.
{"formula": "CaYCuS3", "space_group": "Pnma", "property": "spin–orbit splittings at the band edges", "method": {"name": "r²SCAN with spin–orbit coupling", "program": "dft", "known_error": "In our tests on 11 semiconductors with no atom heavier than tellurium, r²SCAN's split-off energies were typically 5% under the measured ones (in Carrier and Wei, arXiv:cond-mat/0403409), while its gaps are usually too narrow, and its spin splittings have had only one test against measurement (Sakano et al., arXiv:1205.3005)."}, "notes": ["The bands, and so the gap, were made self-consistent with spin–orbit coupling, with no atom moved.", "The crystal has an inversion, which with time reversal keeps every level twofold, so no band's spins are split.", "The remaining notes are on the crystal's structure and ground state.", "r²SCAN puts Cu's and Ag's filled d levels too high, so such a compound's gap is typically 0.6 to 1.1 eV too narrow, and can close."], "structure": {"cell": {"a": 10.252, "b": 3.847, "c": 12.556}, "sites": [["Ca", "4c", 0.2144, 0.25, 0.0006], ["Y", "4c", 0.4795, 0.25, 0.2376], ["Cu", "4c", 0.2698, 0.25, 0.7266], ["S", "4c", 0.1035, 0.25, 0.6033], ["S", "4c", 0.236, 0.25, 0.3345], ["S", "4c", 0.4507, 0.25, 0.6159]], "relaxed_in": "r²SCAN", "starting_structure": "a calculated one from the Open Quantum Materials Database"}, "values": {"r²SCAN_gap_without_the_coupling_eV": 1.52, "r²SCAN_gap_with_the_coupling_eV": 1.52, "valence_top_at": "Γ", "conduction_bottom_at": "Γ", "valence_spin_splitting_meV": 0, "valence_spin_splitting_coefficient_α_eV_Å": 0, "conduction_spin_splitting_meV": 0, "conduction_spin_splitting_coefficient_α_eV_Å": 0}, "ground_state": {"method": "r²SCAN", "program": "dft", "energy_above_hull_meV_per_atom": 0, "magnetic_order": "none"}, "notes_on_the_results": {"notes": ["Without the coupling, neither edge is a threefold level that lies clear of the other bands, so no split-off energy is given."]}, "run_times": {"this_property": ["r²SCAN+SOC single point with band energies (24 atoms, 20 k-points, with a search for the band edges over many further k-points): 36 s on 16 vCPUs (AMD EPYC)."]}}